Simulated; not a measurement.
{"material": "amorphous P₁₀Se₉₀", "family": "infrared chalcogenide glasses", "design": {"base": "Se", "second": "P", "second_percent": 10, "third": null, "third_percent": 0, "fourth": null, "fourth_percent": 0}, "nominal_atomic_percent": {"P": 10.0, "Se": 90.0}, "method": "One cell of this glass, which learned potentials quenched from the melt and DFT then relaxed. One cell's values scatter about the glass's. The melts were cooled under a load, which was chosen to bring six trial glasses near their measured densities. So fast a quench leaves more disorder than a real glass has, and the composition may really crystallise or unmix. VASP then calculated the cells in r²SCAN+rVV10 at one k-point, without spin. A cell counts as relaxed if no force is over 0.15 eV/Å. A learned potential proposes how the ions follow a strain or a field, and directions in which it slides are pinned. That can leave one cell's modulus a fifth too high. The moduli are Voigt's averages, an upper bound. Neighbours are counted within 0.4 Å of the sum of their covalent radii but not across four-membered rings, and their means are over the atoms. The mean bond length averages each kind of bond's median. The formation energy is from the elements' crystals and molecules, whose runs had their own cutoff and k-meshes, with no correction. The electrons' responses are plain r²SCAN's. The spectrum is of independent electrons on a finer mesh, with the empty bands raised by HSE06's shift. Tauc's line is fitted where α is 100,000 to 400,000 per cm. The index is at 1550 nm, from that spectrum alone. The index leaves out the defects' absorption, below the Tauc gap or under 0.25 eV in r²SCAN. A nearly gapless cell's index can be a fifth from the others'.", "check_against_measurements": {"summary": "Against measurements on chalcogenide films and glasses, this method's mean error, and its root-mean-square error in a change, were: density 3% low and 4% (32 cases, and 1 with no value); Young's modulus 14% low and 20% (32 cases); index 7% high and 11% (18 cases); dielectric constant κ 4% high and 24% (8 cases, and 2 with no value); Tauc gap 22% low and 29% (27 cases). Over amorphous materials of all sorts, they were 1% high and 2% for 50 bond lengths, and 1% high and 13% for 53 coordination numbers. Between like materials the Tauc gap did no better than predicting no change. There were too few cases to judge dielectric constant κ. No formation energy or thermal conductivity was compared.", "properties": {"density": {"bar": "met", "least_change_taken_as_resolved": "10%"}, "Young's modulus": {"bar": "missed, with an error in a change of 20%, against a bar of 13% and 44% for predicting no change", "least_change_taken_as_resolved": "22%"}, "refractive index": {"bar": "missed, with an error in a change of 11%, against a bar of 3.5% and 22% for predicting no change", "least_change_taken_as_resolved": "13%"}, "mean bond length": {"bar": "missed, with an error in a change of 2.7% among films, against a bar of 2% and 22% for predicting no change", "least_change_taken_as_resolved": "4%"}, "mean coordination number": {"bar": "missed, with an error in a change of 13% (15% among films), against a bar of 10% and 69% for predicting no change", "least_change_taken_as_resolved": "17%"}}, "failed": {"Tauc gap, between like materials": "an error in a change of 29%, against a bar of 9% and 24% for predicting no change"}}, "atoms_in_the_cell": {"P": 10, "Se": 90}, "density_g_per_cm3": 4.055, "youngs_modulus_gpa": 13.476, "mean_coordination": 2.08, "mean_bond_length_angstrom": 2.337, "formation_energy_ev_per_atom": 0.098, "refractive_index": 2.73, "tauc_gap_ev": 1.403, "bulk_modulus_gpa": 10.812, "shear_modulus_gpa": 5.214, "hse06_gap_between_levels_at_gamma_ev": 0.347, "failures": ["It gave no response to a field. Its gap in r²SCAN is under 0.25 eV, which is too narrow for a finite field."], "structure_from_the_learned_potential": {"cubic_cell_side_angstrom": 14.606, "positions_angstrom": {"P": [[14.469, 14.347, 3.368], [4.795, 7.383, 10.416], [0.745, 3.517, 13.814], [8.896, 0.424, 3.532], [2.575, 10.802, 6.322], [5.305, 0.105, 13.821], [8.183, 1.334, 0.212], [0.066, 1.199, 11.549], [8.402, 11.733, 6.054], [4.454, 8.248, 6.384]], "Se": [[6.308, 5.873, 0.575], [5.503, 0.166, 5.065], [14.152, 1.888, 2.534], [3.408, 7.614, 12.053], [8.897, 8.337, 1.827], [3.724, 13.307, 0.122], [6.801, 4.907, 4.266], [13.441, 8.067, 4.469], [11.228, 1.281, 9.288], [4.702, 8.893, 14.311], [11.569, 13.924, 12.036], [5.955, 8.978, 9.628], [2.361, 4.167, 0.729], [12.232, 11.968, 13.236], [5.061, 3.845, 11.221], [13.754, 6.211, 9.464], [8.435, 4.177, 7.197], [12.887, 0.947, 13.044], [9.229, 9.476, 9.112], [7.376, 13.861, 14.144], [13.286, 8.606, 9.851], [3.473, 13.987, 4.051], [0.925, 12.444, 12.75], [13.719, 10.09, 5.698], [7.718, 2.197, 8.646], [13.572, 5.166, 11.485], [0.61, 13.786, 10.737], [2.894, 11.45, 9.309], [13.321, 6.416, 6.079], [3.284, 6.502, 8.962], [0.857, 5.45, 6.476], [10.813, 1.261, 2.713], [9.349, 2.172, 10.293], [10.291, 10.929, 14.119], [5.119, 2.133, 14.388], [7.298, 12.838, 9.447], [5.397, 12.43, 10.862], [6.544, 10.685, 6.859], [10.779, 3.992, 13.485], [1.883, 1.61, 7.165], [9.012, 11.52, 10.309], [8.194, 7.394, 14.566], [1.728, 1.545, 13.103], [8.967, 6.177, 5.038], [1.345, 4.211, 4.564], [10.355, 0.48, 0.545], [3.231, 12.763, 7.328], [12.694, 11.473, 2.512], [3.263, 7.751, 4.447], [13.143, 9.759, 1.055], [7.412, 11.909, 4.011], [7.302, 1.483, 2.32], [1.08, 5.839, 1.703], [1.269, 5.048, 12.209], [1.262, 7.675, 0.099], [10.475, 4.551, 4.275], [5.949, 6.496, 2.755], [4.744, 2.295, 5.698], [4.766, 14.581, 11.615], [11.556, 7.538, 13.016], [11.329, 5.247, 2.253], [0.917, 11.222, 4.733], [10.368, 4.766, 8.35], [3.634, 9.739, 3.245], [10.327, 5.775, 12.012], [12.743, 14.188, 4.901], [1.268, 10.155, 8.07], [4.699, 6.097, 7.136], [6.353, 5.763, 10.752], [9.118, 12.871, 2.764], [10.95, 9.945, 7.577], [13.88, 2.984, 4.548], [4.693, 2.834, 9.168], [1.511, 10.316, 11.958], [9.595, 4.379, 0.814], [5.557, 9.608, 1.923], [11.954, 3.176, 7.855], [4.577, 3.605, 3.816], [2.407, 3.443, 8.468], [6.755, 9.16, 13.364], [8.726, 0.754, 5.594], [6.536, 8.678, 5.559], [14.394, 0.823, 8.135], [14.075, 8.972, 11.98], [13.523, 13.45, 1.47], [14.112, 13.586, 6.741], [9.806, 10.021, 5.518], [10.012, 9.304, 12.473], [4.462, 12.736, 2.257], [0.909, 9.425, 1.541]]}}, "structure_relaxed_by_dft": {"cubic_cell_side_angstrom": 14.482, "positions_angstrom": {"P": [[0.068, 0.291, 2.987], [4.849, 7.407, 10.463], [0.437, 3.798, 13.364], [8.934, 0.296, 3.429], [1.992, 10.219, 6.566], [4.978, 14.258, 13.689], [7.779, 1.1, 0.192], [14.312, 1.254, 11.303], [8.638, 11.635, 6.231], [4.743, 8.168, 6.337]], "Se": [[5.76, 5.572, 14.333], [5.559, 0.196, 5.323], [13.928, 2.435, 2.364], [3.494, 7.772, 12.077], [8.13, 7.376, 2.154], [3.498, 12.943, 0.361], [6.489, 5.115, 3.388], [12.932, 8.155, 4.037], [11.374, 1.178, 8.557], [4.871, 9.192, 14.396], [11.322, 13.465, 11.504], [6.134, 8.935, 9.716], [2.14, 4.354, 0.342], [12.165, 11.812, 13.001], [5.075, 3.847, 11.328], [14.195, 7.002, 9.266], [8.338, 4.031, 7.384], [12.306, 0.882, 12.444], [9.383, 9.299, 9.326], [7.076, 13.465, 14.017], [12.736, 8.414, 10.488], [3.512, 14.015, 4.39], [0.686, 12.538, 12.582], [13.186, 10.25, 5.141], [7.778, 1.978, 8.717], [14.074, 4.792, 10.041], [0.545, 13.778, 10.48], [2.536, 11.067, 9.307], [12.609, 6.573, 5.688], [3.317, 6.686, 8.949], [0.321, 5.894, 6.392], [10.679, 1.232, 2.365], [9.68, 1.737, 10.04], [10.254, 10.782, 14.055], [4.816, 1.82, 14.218], [7.146, 12.476, 9.647], [5.24, 11.715, 10.889], [6.844, 10.506, 7.029], [10.624, 3.626, 13.4], [2.126, 1.782, 6.938], [8.96, 11.295, 10.536], [7.839, 6.985, 14.414], [1.139, 1.571, 13.169], [9.275, 6.195, 5.259], [1.185, 4.8, 4.535], [10.031, 0.314, 0.302], [3.204, 12.073, 7.184], [12.922, 11.904, 2.371], [3.635, 7.607, 4.401], [13.298, 10.068, 1.035], [7.563, 11.751, 4.229], [7.139, 1.223, 2.383], [1.08, 6.084, 1.472], [1.398, 4.816, 11.599], [1.72, 8.04, 0.168], [9.861, 4.243, 4.231], [4.96, 6.161, 1.925], [5.186, 2.498, 5.846], [4.369, 13.876, 11.543], [11.697, 7.154, 13.908], [10.776, 5.124, 2.241], [0.874, 11.064, 4.709], [10.214, 4.696, 8.597], [3.767, 9.776, 3.444], [11.084, 5.681, 12.211], [12.895, 14.348, 4.569], [0.427, 10.478, 8.226], [4.721, 6.059, 7.165], [6.375, 5.739, 10.718], [9.157, 12.601, 2.751], [11.133, 9.842, 7.867], [13.992, 3.114, 4.583], [4.642, 2.672, 9.383], [1.368, 10.361, 11.989], [9.235, 4.221, 0.655], [5.719, 9.843, 2.127], [11.941, 3.444, 7.716], [4.67, 3.559, 3.853], [2.547, 3.495, 8.391], [7.008, 9.213, 13.583], [8.973, 0.704, 5.482], [6.886, 8.502, 5.648], [0.002, 0.947, 7.835], [14.07, 8.778, 12.38], [13.698, 13.804, 1.091], [14.284, 13.62, 6.371], [10.051, 9.887, 5.758], [10.168, 8.781, 12.896], [4.409, 12.711, 2.51], [1.147, 9.643, 1.704]]}}, "run_times": ["melt and quench on a learned NEP in LAMMPS, and an anneal on PET-MAD-S 1.6, 6 runs (100 atoms): 1,408 to 1,487 s each on 4 vCPUs (AMD EPYC).", "r²SCAN+rVV10 relaxation in VASP, 6 runs (100 atoms): 805 to 4,456 s each on 16 vCPUs (AMD EPYC).", "r²SCAN response to a field in VASP, 3 runs (100 atoms): 1,683 to 7,511 s each on 16 vCPUs (AMD EPYC).", "r²SCAN+rVV10 force constants in VASP, 3 runs (100 atoms): 509 to 883 s each on 16 vCPUs (AMD EPYC).", "r²SCAN+rVV10 elastic constants in VASP, 6 runs (100 atoms): 985 to 1,471 s each on 16 vCPUs (AMD EPYC).", "HSE06 levels in VASP, 4 runs (100 atoms): 173 to 304 s each on 16 vCPUs (AMD EPYC).", "r²SCAN optical spectrum in VASP, 4 runs (100 atoms): 659 to 960 s each on 16 vCPUs (AMD EPYC, Intel Xeon).", "r²SCAN response to a field in VASP, with no result: 223 s on 16 vCPUs (AMD EPYC)."]}